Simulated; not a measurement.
{"formula": "CaGaAl", "space_group": "P6_3mc", "property": "optical response and colour of a metal", "method": {"name": "r²SCAN", "program": "dft", "known_error": "In our tests on 21 metals, its reflectance near 633 nm missed the measured one by 4 percentage points in the median, but by 19 to 28 in copper, TiN and AuAl₂, and in an earlier test by 38 in VN."}, "notes": ["The spectrum is that of independent particles, without local fields or spin–orbit coupling. The free electrons' damping isn't calculated, but taken as 0.1 eV. The transitions between bands are smeared by 0.1 eV, and their lifetimes, which would smooth peaks and dips, are left out.", "A reflectance is a flat surface's at normal incidence, and the colour is that of its mirror reflection in daylight. They and ε are means over polarisations. The film is free-standing and has that mean ε, and the sunlight is AM1.5G. The sphere is far smaller than the wavelength, and a value for a range is a mean over photon energy. The dip is the lowest clear local minimum from 390 to 750 nm, and its place is only rough.", "The lowest plasmon is taken as the first energy at which ε₁ rises through zero with an ε₂ under 2, or under 5 if that zero is sharp. The strongest peak of energy loss can lie far higher. Over 8 eV ε₁ often grazes zero, so the plasmon can be many eV wide, and another zero could have counted. Its energy hasn't been tested against measurement."], "structure": {"cell": {"a": 4.511, "c": 7.368}, "sites": [["Ca", "2a", 0, 0, 0], ["Ga", "2b", "1/3", "2/3", 0.1987], ["Al", "2b", "1/3", "2/3", 0.7846]], "relaxed_in": "r²SCAN", "starting_structure": "a calculated one from the Alexandria database"}, "values": {"unscreened_plasma_energy_of_free_electrons_eV": 2.13, "least_unscreened_plasma_energy_over_polarisations_eV": 1.59, "polarisation_of_plasmon_and_onset": "across c", "lowest_plasmon_eV": 13.15, "interband_onset_eV": null, "reflectance_percent": {"450 nm": 61, "550 nm": 68, "633 nm": 69, "650 nm": 68}, "permittivity_at_633_nm": {"ε1": 1.1, "ε2": 49}, "dip_in_reflectance": {"wavelength_nm": 410, "reflectance_percent": 57}, "interband_ε2": {"0.5 eV": 6.4, "0.75 eV": 1.5, "1 eV": 1.1, "1.25 eV": 12, "1.5 eV": 27, "2 eV": 47, "3 eV": 16, "5 eV": 4.8}, "colour_CIELAB": {"L*": 86, "a*": -1, "b*": 6, "C*": 6}, "sunlight_absorbed_by_an_opaque_piece_percent": 42, "daylight_through_a_10_nm_film_percent": 12, "width_of_hyperbolic_range_eV": 0.0, "absorption_of_a_small_sphere_in_water_um2_per_um3": {"400 to 700 nm": 11, "700 to 1350 nm": 1.1}, "mean_interband_ε2_from_800_to_2500_nm": 8.2}, "ground_state": {"method": "r²SCAN", "program": "dft", "energy_above_hull_meV_per_atom": 3, "magnetic_order": "none"}, "notes_on_the_results": {"notes": ["The free electrons' plasma energy is 2.13 eV (2.4 across c and 1.6 along c). The plasmon is given for light polarised across c, where the crystal conducts best. That polarisation's ε₁ first rises through zero at 0.53 eV, but with an ε₂ of 10 that is too damped to count as a plasmon. The lowest zero that is sharp, or has little loss, is the plasmon at 13.15 eV.", "Up to 8 eV, the mean ε₂ of the transitions between bands has a local peak of 59 at 1.8 eV. For light polarised across c, the ε₂ of the transitions between bands is already over 1 at 0.3 eV, the lowest energy that is looked at, so no onset is given. But it falls under 1 higher up. Counting only energies below 5 eV, it stays there longest from 0.76 eV, and that stretch ends at 1.01 eV. A clear window, in which it stays under 1 just above the plasmon, is looked for only where the plasmon lies under 5 eV.", "At 633 nm, by axis, ε is 17 + 49i across c and −31 + 47i along c. Depending on the polarisation, it reflects 64% across c and 78% along c, a contrast of 14 points.", "The absorption of a small sphere of it in water has no strong, clear peak between 0.5 and 5 eV, but rises to 87 μm² per μm³ by 5 eV. The sphere's plasmon needs ε₁ near −3.5 and a small ε₂.", "From 1.75 eV to 2.11 eV, ε₁ is negative for one polarisation and positive for another, and that is the widest of several such stretches. But to count as hyperbolic it has to be larger in size than ε₂ in both, and no such range is 0.05 eV wide. Within that stretch it comes nearest at 1.89 eV, where ε is 26 + 46i across c and −33 + 61i along c."]}, "run_times": {"this_property": ["r²SCAN single point with independent-particle optics (6 atoms, 600 k-points, 75 bands, k·p interpolation between the k-points): 57 s on 4 vCPUs (Intel Xeon)."]}}